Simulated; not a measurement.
{"series": "Ions by the loss of OPh from Si(OPh)X3, in the gas", "what_changes": "the ligand X", "about": "These values are gathered from the members' own records, and the series may have further members that aren't given here. A pair of members is compared in the methods that have both. The methods disagree on it if two put it in opposite orders, each by more than any stated margin, and it's otherwise too close to tell if one is within that margin. Signs are counted likewise. A percentage is null where the mean size is within the margin. Agreement between methods doesn't show that they're right.", "quantities": [{"quantity": "the threshold at 0 K of dissociative attachment, with the electron on what is lost, in eV", "methods_and_checks": ["A threshold is the least energy that an electron has to bring for the parts at rest, with no barrier or resonance calculated, and a negative one means that the step gives out energy. Single points in PySCF, in a triple-zeta basis with diffuse functions (quadruple zeta for CCSD(T)), on ωB97X-D3(BJ) structures, with a shared spin–orbit shift and, unless the value is vertical, zero-point energy. A member may never have been made. Each ion has the lowest form that any start reached. Other isomers weren't searched for, and may lie lower. Thresholds of attachment aren't checked against measurements."], "members": [{"member": "e⁻ + SiH3(OPh) → SiH3 + OPh⁻ (X = H)", "ωB97M-V": 1.76, "PBE0-D3(BJ)": 1.55, "r²SCAN-D4": 1.47, "B2GP-PLYP-D3(BJ)": 1.71, "CCSD(T)": 1.71}, {"member": "e⁻ + SiMe3(OPh) → SiMe3 + OPh⁻ (X = Me)", "ωB97M-V": 2.21, "PBE0-D3(BJ)": 1.94, "r²SCAN-D4": 1.87, "B2GP-PLYP-D3(BJ)": 2.11}, {"member": "e⁻ + SiF3(OPh) → SiF3 + OPh⁻ (X = F)", "ωB97M-V": 2.4, "PBE0-D3(BJ)": 2.17, "r²SCAN-D4": 2.11, "B2GP-PLYP-D3(BJ)": 2.32}, {"member": "e⁻ + SiCl3(OPh) → SiCl3 + OPh⁻ (X = Cl)", "ωB97M-V": 2.04, "PBE0-D3(BJ)": 1.79, "r²SCAN-D4": 1.71, "B2GP-PLYP-D3(BJ)": 1.98}, {"member": "e⁻ + Si(OMe)3(OPh) → Si(OMe)3 + OPh⁻ (X = OMe, methoxo)", "ωB97M-V": 2.44, "PBE0-D3(BJ)": 2.18, "r²SCAN-D4": 2.1, "B2GP-PLYP-D3(BJ)": 2.35}], "agreement": {"margin": 0.05, "all methods": {"on_each_member's_sign": {"agree": 5, "disagree": 0}, "on_each_pair's_order": {"agree": 9, "disagree": 0, "too_close_to_tell": 1}}, "PBE0-D3(BJ) against ωB97M-V": {"on_each_member's_sign": {"agree": 5, "disagree": 0}, "on_each_pair's_order": {"agree": 9, "disagree": 0, "too_close_to_tell": 1}, "mean_difference": -0.244, "mean_absolute_difference_as_percent_of_the_mean_size": 11.2, "mean_absolute_difference_in_changes_between_members_as_percent_of_their_mean_size": 8.7}, "r²SCAN-D4 against ωB97M-V": {"on_each_member's_sign": {"agree": 5, "disagree": 0}, "on_each_pair's_order": {"agree": 9, "disagree": 0, "too_close_to_tell": 1}, "mean_difference": -0.318, "mean_absolute_difference_as_percent_of_the_mean_size": 14.7, "mean_absolute_difference_in_changes_between_members_as_percent_of_their_mean_size": 8.7}, "B2GP-PLYP-D3(BJ) against ωB97M-V": {"on_each_member's_sign": {"agree": 5, "disagree": 0}, "on_each_pair's_order": {"agree": 9, "disagree": 0, "too_close_to_tell": 1}, "mean_difference": -0.076, "mean_absolute_difference_as_percent_of_the_mean_size": 3.5, "mean_absolute_difference_in_changes_between_members_as_percent_of_their_mean_size": 7.6}}}, {"quantity": "the threshold at 0 K of dissociative ionisation, in eV", "methods_and_checks": ["A threshold is the least energy that an electron has to bring for the parts at rest, with no barrier or resonance calculated, and a negative one means that the step gives out energy. Single points in PySCF, in a triple-zeta basis with diffuse functions (quadruple zeta for CCSD(T)), on ωB97X-D3(BJ) structures, with a shared spin–orbit shift and, unless the value is vertical, zero-point energy. A member may never have been made. Each ion has the lowest form that any start reached. Other isomers weren't searched for, and may lie lower. The check that follows covers only the members that are marked as within it. On 16 measured thresholds of dissociative ionisation (of halomethanes, three hydrides and three carbonyls), ωB97M-V is off by a mean of 0.25 eV (2.1%), which passes the limit of 3% that was set beforehand, as do its trends."], "members": [{"member": "e⁻ + SiH3(OPh) → SiH3⁺ + OPh + 2 e⁻ (X = H)", "note": "In the reference determinant of B2GP-PLYP-D3(BJ), OPh is a mixture of spins (⟨S²⟩ is 0.97, against 0.75 for a pure doublet), which makes B2GP-PLYP-D3(BJ) less sure.", "ωB97M-V": 11.93, "PBE0-D3(BJ)": 11.93, "r²SCAN-D4": 11.96, "B2GP-PLYP-D3(BJ)": 12.13, "CCSD(T)": 12.09}, {"member": "e⁻ + SiMe3(OPh) → SiMe3⁺ + OPh + 2 e⁻ (X = Me)", "note": "In the reference determinant of B2GP-PLYP-D3(BJ), OPh is a mixture of spins (⟨S²⟩ is 0.97, against 0.75 for a pure doublet), which makes B2GP-PLYP-D3(BJ) less sure.", "ωB97M-V": 10.45, "PBE0-D3(BJ)": 10.33, "r²SCAN-D4": 10.32, "B2GP-PLYP-D3(BJ)": 10.68}, {"member": "e⁻ + SiF3(OPh) → SiF3⁺ + OPh + 2 e⁻ (X = F)", "note": "In the reference determinant of B2GP-PLYP-D3(BJ), OPh is a mixture of spins (⟨S²⟩ is 0.97, against 0.75 for a pure doublet), which makes B2GP-PLYP-D3(BJ) less sure.", "ωB97M-V": 13.61, "PBE0-D3(BJ)": 13.57, "r²SCAN-D4": 13.51, "B2GP-PLYP-D3(BJ)": 13.82}, {"member": "e⁻ + SiCl3(OPh) → SiCl3⁺ + OPh + 2 e⁻ (X = Cl)", "note": "In the reference determinant of B2GP-PLYP-D3(BJ), OPh is a mixture of spins (⟨S²⟩ is 0.97, against 0.75 for a pure doublet), which makes B2GP-PLYP-D3(BJ) less sure.", "ωB97M-V": 11.99, "PBE0-D3(BJ)": 11.9, "r²SCAN-D4": 11.84, "B2GP-PLYP-D3(BJ)": 12.21}, {"member": "e⁻ + Si(OMe)3(OPh) → Si(OMe)3⁺ + OPh + 2 e⁻ (X = OMe, methoxo)", "note": "In the reference determinant of B2GP-PLYP-D3(BJ), OPh is a mixture of spins (⟨S²⟩ is 0.97, against 0.75 for a pure doublet), which makes B2GP-PLYP-D3(BJ) less sure.", "ωB97M-V": 10.59, "PBE0-D3(BJ)": 10.51, "r²SCAN-D4": 10.47, "B2GP-PLYP-D3(BJ)": 10.72}], "agreement": {"margin": 0.05, "all methods": {"on_each_member's_sign": {"agree": 5, "disagree": 0}, "on_each_pair's_order": {"agree": 8, "disagree": 1, "too_close_to_tell": 1}}, "PBE0-D3(BJ) against ωB97M-V": {"on_each_member's_sign": {"agree": 5, "disagree": 0}, "on_each_pair's_order": {"agree": 9, "disagree": 0, "too_close_to_tell": 1}, "mean_difference": -0.066, "mean_absolute_difference_as_percent_of_the_mean_size": 0.6, "mean_absolute_difference_in_changes_between_members_as_percent_of_their_mean_size": 3.8}, "r²SCAN-D4 against ωB97M-V": {"on_each_member's_sign": {"agree": 5, "disagree": 0}, "on_each_pair's_order": {"agree": 9, "disagree": 1}, "mean_difference": -0.094, "mean_absolute_difference_as_percent_of_the_mean_size": 0.9, "mean_absolute_difference_in_changes_between_members_as_percent_of_their_mean_size": 5.1}, "B2GP-PLYP-D3(BJ) against ωB97M-V": {"on_each_member's_sign": {"agree": 5, "disagree": 0}, "on_each_pair's_order": {"agree": 9, "disagree": 0, "too_close_to_tell": 1}, "mean_difference": 0.198, "mean_absolute_difference_as_percent_of_the_mean_size": 1.7, "mean_absolute_difference_in_changes_between_members_as_percent_of_their_mean_size": 2.8}}}, {"quantity": "the threshold at 0 K of dissociative attachment, with the electron on what remains, in eV", "methods_and_checks": ["A threshold is the least energy that an electron has to bring for the parts at rest, with no barrier or resonance calculated, and a negative one means that the step gives out energy. Single points in PySCF, in a triple-zeta basis with diffuse functions (quadruple zeta for CCSD(T)), on ωB97X-D3(BJ) structures, with a shared spin–orbit shift and, unless the value is vertical, zero-point energy. A member may never have been made. Each ion has the lowest form that any start reached. Other isomers weren't searched for, and may lie lower. Thresholds of attachment aren't checked against measurements."], "members": [{"member": "e⁻ + SiH3(OPh) → SiH3⁻ + OPh (X = H)", "note": "In the reference determinant of B2GP-PLYP-D3(BJ), OPh is a mixture of spins (⟨S²⟩ is 0.97, against 0.75 for a pure doublet), which makes B2GP-PLYP-D3(BJ) less sure.", "ωB97M-V": 2.51, "PBE0-D3(BJ)": 2.4, "r²SCAN-D4": 2.35, "B2GP-PLYP-D3(BJ)": 2.87, "CCSD(T)": 2.62}, {"member": "e⁻ + SiMe3(OPh) → SiMe3⁻ + OPh (X = Me)", "note": "In the reference determinant of B2GP-PLYP-D3(BJ), OPh is a mixture of spins (⟨S²⟩ is 0.97, against 0.75 for a pure doublet), which makes B2GP-PLYP-D3(BJ) less sure.", "ωB97M-V": 3.48, "PBE0-D3(BJ)": 3.38, "r²SCAN-D4": 3.35, "B2GP-PLYP-D3(BJ)": 3.74}, {"member": "e⁻ + SiF3(OPh) → SiF3⁻ + OPh (X = F)", "note": "In the reference determinant of B2GP-PLYP-D3(BJ), OPh is a mixture of spins (⟨S²⟩ is 0.97, against 0.75 for a pure doublet), which makes B2GP-PLYP-D3(BJ) less sure.", "ωB97M-V": 2.06, "PBE0-D3(BJ)": 2.04, "r²SCAN-D4": 2.11, "B2GP-PLYP-D3(BJ)": 2.41}, {"member": "e⁻ + SiCl3(OPh) → SiCl3⁻ + OPh (X = Cl)", "note": "In the reference determinant of B2GP-PLYP-D3(BJ), OPh is a mixture of spins (⟨S²⟩ is 0.97, against 0.75 for a pure doublet), which makes B2GP-PLYP-D3(BJ) less sure.", "ωB97M-V": 1.22, "PBE0-D3(BJ)": 1.15, "r²SCAN-D4": 1.17, "B2GP-PLYP-D3(BJ)": 1.53}, {"member": "e⁻ + Si(OMe)3(OPh) → Si(OMe)3⁻ + OPh (X = OMe, methoxo)", "note": "In the reference determinant of B2GP-PLYP-D3(BJ), OPh is a mixture of spins (⟨S²⟩ is 0.97, against 0.75 for a pure doublet), which makes B2GP-PLYP-D3(BJ) less sure.", "ωB97M-V": 3.11, "PBE0-D3(BJ)": 3.04, "r²SCAN-D4": 3.03, "B2GP-PLYP-D3(BJ)": 3.45}], "agreement": {"margin": 0.05, "all methods": {"on_each_member's_sign": {"agree": 5, "disagree": 0}, "on_each_pair's_order": {"agree": 10, "disagree": 0}}, "PBE0-D3(BJ) against ωB97M-V": {"on_each_member's_sign": {"agree": 5, "disagree": 0}, "on_each_pair's_order": {"agree": 10, "disagree": 0}, "mean_difference": -0.074, "mean_absolute_difference_as_percent_of_the_mean_size": 3.0, "mean_absolute_difference_in_changes_between_members_as_percent_of_their_mean_size": 3.8}, "r²SCAN-D4 against ωB97M-V": {"on_each_member's_sign": {"agree": 5, "disagree": 0}, "on_each_pair's_order": {"agree": 10, "disagree": 0}, "mean_difference": -0.074, "mean_absolute_difference_as_percent_of_the_mean_size": 3.8, "mean_absolute_difference_in_changes_between_members_as_percent_of_their_mean_size": 9.0}, "B2GP-PLYP-D3(BJ) against ωB97M-V": {"on_each_member's_sign": {"agree": 5, "disagree": 0}, "on_each_pair's_order": {"agree": 10, "disagree": 0}, "mean_difference": 0.324, "mean_absolute_difference_as_percent_of_the_mean_size": 13.1, "mean_absolute_difference_in_changes_between_members_as_percent_of_their_mean_size": 4.3}}}]}